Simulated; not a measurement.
{"formula": "K2MoO4", "space_group": "C2/m", "property": "surface energy and band edges", "of": {"face": "(1 0 0)", "termination": "K, with O at 0.87 Å, 2 O at 1.47 Å, K at 1.62 Å and MoO at 1.80 Å beneath it as cut"}, "method": {"name": "r²SCAN on a slab, with HSE06 for the band edges that are marked so", "program": "dft", "known_error": "In our tests on ten faces, ionisation energies were on average 0.4 eV off in HSE06 and 0.8 in r²SCAN, and up to 1.1 and 1.7 too low (MgO), and seven faces' affinities 0.3 and 0.4 eV off on average, and up to 0.9 and 1.2; the surface energy is untested."}, "notes": ["The cut breaks 17.6 K–O (2.75 to 2.85 Å) bonds per nm², for the two new faces together.", "The slab is bare and stoichiometric. A learned potential (PET-OMat) chose its cut and starting positions, from which r²SCAN relaxed it, with its middle held. A reconstruction may have been missed.", "The remaining notes are on the crystal's structure and ground state.", "In a wide-gap oxide of Ti, V, Nb, Ta, Mo or W, the gap in r²SCAN is typically 0 to 15% below the measured edge of absorption, by our tests."], "caution": "Some of these results are doubtful; see the notes after them.", "values": {"surface_energy_J_per_m2": 0.28, "ionisation_energy_eV": 5.07, "electron_affinity_eV": 0.28, "ionisation_energy_hse06_eV": 5.81, "electron_affinity_hse06_eV": -0.06, "tensile_surface_stress_averaged_over_directions_N_per_m": 0.1, "outer_atoms_move_out_from_slab_middle_A": {"K": -0.19}}, "structure": {"cell": {"a": 12.344, "b": 6.052, "c": 7.513, "beta": 115.57}, "sites": [["K", "4i", 0.01, 0, 0.2352], ["K", "4i", 0.3443, 0, 0.2521], ["Mo", "4i", 0.3246, 0, 0.7751], ["O", "4i", 0.1682, 0, 0.6188], ["O", "4i", 0.4122, 0, 0.6405], ["O", "8j", 0.1422, 0.2616, 0.0746]], "relaxed_in": "r²SCAN", "starting_structure": "a measured one from the Crystallography Open Database", "slab": {"atoms": 42, "thickness_A": 16.7, "surface_cell": {"a": 6.05, "b": 7.51, "gamma": 90.0}}}, "ground_state": {"method": "r²SCAN", "program": "dft", "energy_above_hull_meV_per_atom": 0, "magnetic_order": "none"}, "notes_on_the_results": {"notes": ["The surface stress isn't converged with thickness: a thinner slab gives 0.3 N/m."]}, "run_times": {"this_property": ["The learned potential PET-OMat, first guess at the structure, which DFT may not use (14 atoms): 8 s on 4 vCPUs (AMD EPYC).", "The learned potential PET-OMat, screening and relaxations of candidate slabs, 3 runs (at most 128 atoms): from 87 s (1 face) to 12 min (16 faces) on 16 vCPUs, summing to 15 min.", "r²SCAN relaxation in a fixed cell, 2 runs (28 atoms, 9 k-points, cell with vacuum): 52 s (6 steps) and 61 s (4 steps) on 4 vCPUs (Intel Xeon).", "r²SCAN relaxation in a fixed cell, 6 runs (9 k-points, cell with vacuum): from 13 s (28 atoms, 4 steps) to 26 s (42 atoms, 6 steps) on 16 vCPUs (Intel Xeon), summing to 2.0 min.", "r²SCAN single point, 10 runs: from 9 s (14 atoms, 60 k-points) to 33 s (28 atoms, 12 k-points, cell with vacuum) on 4 vCPUs, summing to 3.5 min.", "r²SCAN single point, 5 runs (cell with vacuum): from 16 s to 31 s (both of those: 42 atoms, 16 k-points) on 16 vCPUs (Intel Xeon), summing to 2.1 min.", "r²SCAN single point with band energies, 4 runs (42 atoms, cell with vacuum): from 27 s to 49 s (both of those: 16 k-points, bands at 13 k-points) on 16 vCPUs (Intel Xeon), summing to 2.6 min.", "r²SCAN single point with band energies, 2 runs (14 atoms, bands at 1 k-point): 11 s (3×3×3 k-mesh) and 13 s (30 k-points) on 4 vCPUs (Intel Xeon).", "HSE06 single point with band energies (14 atoms, 3×3×3 k-mesh, bands at 5 k-points): 10 s on 16 vCPUs (Intel Xeon).", "HSE06 single point, 4 runs (28 atoms, 4 k-points, cell with vacuum): 24 to 31 s each on 16 vCPUs (Intel Xeon), summing to 1.8 min.", "Together these used 6.8 vCPU-hours.", "These runs were for 4 cuts of its faces together."]}}